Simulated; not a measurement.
{"formula": "Pb2Fe(CN)6", "space_group": "P-3", "property": "Mössbauer parameters", "of": {"nucleus": "57Fe"}, "method": {"name": "r²SCAN+rVV10", "program": "dft", "known_error": "In our tests its isomer shifts missed 37 measured ones by 0.07 mm/s on average, and its splittings were typically a quarter off, but far more in FeSi, FeP and FeSe and where d orbitals are nearly degenerate."}, "notes": ["The parameters are for atoms at rest. Velocities are for the γ ray of 14.41 keV. The splitting has the sign of eQVzz, for the excited level's tabulated quadrupole moment Q of +160 mb (Stone, IAEA, INDC(NDS)-0833, 2021).", "The isomer shift is against α-iron, at room temperature, from the density at the nucleus by a straight line that is fitted to the measured shifts of 37 sites.", "Spin–orbit coupling is left out, which can move the gradients at and beside Pb. In our tests it moved some heavy elements' by next to nothing, and Bi's in Bi₂Se₃ by over half.", "The remaining notes are on the crystal's structure and ground state.", "The gap in r²SCAN+rVV10 is typically 20 to 30% too narrow, by our tests.", "With spin–orbit coupling a gap in r²SCAN+rVV10 is usually too narrow, so it needn't be nearer the real one than the gap without."], "structure": {"cell": {"a": 7.121, "c": 5.27}, "sites": [["Pb", "2d", "1/3", "2/3", 0.3899], ["Fe", "1a", 0, 0, 0], ["C", "6g", 0.06, 0.2423, 0.8037], ["N", "6g", 0.0912, 0.3983, 0.6937]], "relaxed_in": "r²SCAN+rVV10", "starting_structure": "a calculated one from the Materials Project"}, "values": {"sites": {"Fe": {"isomer_shift_mm_per_s": -0.24, "quadrupole_splitting_mm_per_s": -0.15, "Vzz_1e21_V_per_m2": -0.89, "asymmetry": 0, "Vzz_axis": "along c"}}}, "ground_state": {"method": "r²SCAN+rVV10", "program": "dft", "energy_above_hull_meV_per_atom": 207, "magnetic_order": "none"}, "notes_on_the_results": {"notes": ["By Löwdin's projections, Fe's d orbitals hold 6.81 electrons, and dxy + dx²−y² − (dxz + dyz)/2 − dz² is −0.05, with z along the axis of Vzz. These counts move charge from anions to cations, so they compare only between sites with like neighbours, and to about 0.03 electron. A positive imbalance makes Vzz more positive, but uneven p orbitals, which aren't counted, often outweigh it."]}, "run_times": {"this_property": ["r²SCAN+rVV10 single point with electric field gradients (15 atoms, 162 k-points): 7 s on 16 vCPUs (AMD EPYC).", "r²SCAN+rVV10 single point (15 atoms, 162 k-points): 9 s on 16 vCPUs (AMD EPYC).", "Together these used 4.3 vCPU-minutes."]}}